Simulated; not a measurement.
{"series": "Core levels after a step on amorphous SiO₂ with 4.1 OH per nm²: first HfL₄ binds at O–H and loses L as HL; then the grafted group loses L as HL to another O–H; and in this step the grafted group loses L as HL to another O–H", "what_changes": "the ligand L", "about": "These values are gathered from the members' own records, and the series may have further members that aren't given here. A pair of members is compared in the methods that have both. The methods disagree on it if two put it in opposite orders, each by more than any stated margin, and it's otherwise too close to tell if one is within that margin. Signs are counted likewise. A percentage is null where the mean size is within the margin. Agreement between methods doesn't show that they're right.", "quantities": [{"quantity": "Hf 4f7/2 binding energy from the clean face's vacuum level, in eV", "methods_and_checks": ["Plane-wave PAW DFT in VASP 6.6.1, as the difference of total energies with and without a core hole, corrected on a surface for the hole's periodic images. Each functional takes the same structure, which r²SCAN+rVV10 in our DFT code relaxed, mostly from a learned potential's proposal. Each element's binding energies are tied to one measured line, so the functionals' agreement on their size shows little, and it's their changes between members that test them. The runs have a frozen core, and on our test molecules r²SCAN's 2p shifts of Al, Si, P and S were on average 6 to 7% larger than all-electron PySCF's, by up to 0.6 eV, and some metals' were off by as large a share or more. A small shift whose initial- and final-state parts nearly cancel can be off by a larger one. A member with unlike atoms of an element gives the sort that its note names. Unless the quantity names an element, that atom can be of another element from one member to the next, as the one that binds comes first. Outside metals each face has its own zero, its vacuum level, so a change of binding energy between faces includes that of their potentials, and spectra wouldn't show it as it stands. Members can differ in their site and coverage, and their own records have the known errors."], "members": [{"member": "Cl", "note": "4f7/2 of Hf in ClHf, bonded to Cl, and to 3 O of the surface; its sort is unchecked against measurements", "r²SCAN": 23.24, "HSE06": 23.28, "PBEsol": 22.86}, {"member": "NEtMe", "note": "4f7/2 of Hf in C3H8HfN, bonded to N, and to 4 O of the surface; its sort is unchecked against measurements", "r²SCAN": 22.44, "HSE06": 22.47, "PBEsol": 22.1}], "agreement": {"margin": 0.1, "all methods": {"on_each_member's_sign": {"agree": 2, "disagree": 0}, "on_each_pair's_order": {"agree": 1, "disagree": 0}}, "HSE06 against r²SCAN": {"on_each_member's_sign": {"agree": 2, "disagree": 0}, "on_each_pair's_order": {"agree": 1, "disagree": 0}, "mean_difference": 0.035, "mean_absolute_difference_as_percent_of_the_mean_size": 0.2, "mean_absolute_difference_in_changes_between_members_as_percent_of_their_mean_size": 1.3}, "PBEsol against r²SCAN": {"on_each_member's_sign": {"agree": 2, "disagree": 0}, "on_each_pair's_order": {"agree": 1, "disagree": 0}, "mean_difference": -0.36, "mean_absolute_difference_as_percent_of_the_mean_size": 1.6, "mean_absolute_difference_in_changes_between_members_as_percent_of_their_mean_size": 5.0}}}, {"quantity": "shift from the substrate's own line, of a surface atom that the species has changed, in eV", "methods_and_checks": ["Plane-wave PAW DFT in VASP 6.6.1, as the difference of total energies with and without a core hole, corrected on a surface for the hole's periodic images. Each functional takes the same structure, which r²SCAN+rVV10 in our DFT code relaxed, mostly from a learned potential's proposal. Each element's binding energies are tied to one measured line, so the functionals' agreement on their size shows little, and it's their changes between members that test them. The runs have a frozen core, and on our test molecules r²SCAN's 2p shifts of Al, Si, P and S were on average 6 to 7% larger than all-electron PySCF's, by up to 0.6 eV, and some metals' were off by as large a share or more. A small shift whose initial- and final-state parts nearly cancel can be off by a larger one. A member with unlike atoms of an element gives the sort that its note names. Unless the quantity names an element, that atom can be of another element from one member to the next, as the one that binds comes first. Outside metals each face has its own zero, its vacuum level, so a change of binding energy between faces includes that of their potentials, and spectra wouldn't show it as it stands. Members can differ in their site and coverage, and their own records have the known errors."], "members": [{"member": "Cl", "note": "1s of surface O bonded to Si, and to Hf of the species; its sort is unchecked against measurements", "r²SCAN": -0.77, "HSE06": -0.73, "PBEsol": -0.71}, {"member": "NEtMe", "note": "1s of surface O bonded to Si, and to Hf of the species; its sort is unchecked against measurements", "r²SCAN": -1.26, "HSE06": -1.21, "PBEsol": -1.14}], "agreement": {"margin": 0.1, "all methods": {"on_each_member's_sign": {"agree": 2, "disagree": 0}, "on_each_pair's_order": {"agree": 1, "disagree": 0}}, "HSE06 against r²SCAN": {"on_each_member's_sign": {"agree": 2, "disagree": 0}, "on_each_pair's_order": {"agree": 1, "disagree": 0}, "mean_difference": 0.045, "mean_absolute_difference_as_percent_of_the_mean_size": 4.4, "mean_absolute_difference_in_changes_between_members_as_percent_of_their_mean_size": 2.0}, "PBEsol against r²SCAN": {"on_each_member's_sign": {"agree": 2, "disagree": 0}, "on_each_pair's_order": {"agree": 1, "disagree": 0}, "mean_difference": 0.09, "mean_absolute_difference_as_percent_of_the_mean_size": 8.9, "mean_absolute_difference_in_changes_between_members_as_percent_of_their_mean_size": 12.2}}}]}